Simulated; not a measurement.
{"formula": "Ba6Bi2PS", "space_group": "P2_1/c", "property": "orbital make-up of the electronic states", "method": {"name": "r²SCAN+rVV10, with Löwdin's projections of the states", "program": "our DFT code", "known_error": "In our tests on 61 crystals, our DFT code and VASP agreed within 0.05 eV on a centre and 1 point on a share nine times in ten, but another choice of orbitals often changes a share by 10 to 60% of itself, and typically moves a centre by 0.1 eV, or by 0.3 for an early metal's d and 0.7 for a metal's p."}, "notes": ["Our DFT code projects the states on free atoms' orbitals, made orthogonal by Löwdin's method, and our own script averages over energy, so counts and shares are approximate.", "A shell's centre is the mean energy of the middle 80% of its filled states, over all its element's atoms, and its marks are the means around their 10% and 90% points. Its count includes its share of the bonds, so a formally empty shell has one too.", "Energies are from the Fermi level, and states are counted down to −17 eV. A shell may have gaps between its marks, so its centre is a mean and needn't be a level. Weight in a distant band can pull a mark far out, and the centre too.", "Densities of states are of both spins, and are converged to about 5%, except beside narrow peaks and in dips. Those at the Fermi level are averaged over about 0.1 eV, so beside a steep edge they take in its tail.", "The rest of the states lies in shells that aren't named, such as most elements' outer s, or in no orbital, as between the atoms. Most metals' empty p shells aren't projected on, so their neighbours' counts and shares take in part of that weight.", "The empty d shell of Ba is projected on for the shares, and not for the counts.", "The d shell of Ba is wide enough to take in part of the neighbours' states, so its weight at the Fermi level can be too high.", "These states are calculated without spin–orbit coupling, which would split Ba 5p and Bi 6p."], "caution": "The crystal's structure or ground state is in some doubt; see the notes after the results.", "values": {"filled_shells": {"Ba 5p": {"electrons_per_atom": 6.0, "centre_eV": -14.47, "lower_mark_eV": -14.8, "upper_mark_eV": -14.1}, "Bi 6s": {"electrons_per_atom": 1.8, "centre_eV": -10.45, "lower_mark_eV": -10.8, "upper_mark_eV": -10.4}, "Bi 6p": {"electrons_per_atom": 4.9, "centre_eV": -1.94, "lower_mark_eV": -2.6, "upper_mark_eV": -1.5}, "P 3p": {"electrons_per_atom": 5.0, "centre_eV": -1.98, "lower_mark_eV": -3.1, "upper_mark_eV": -1.5}, "S 3p": {"electrons_per_atom": 5.5, "centre_eV": -3.8, "lower_mark_eV": -3.9, "upper_mark_eV": -3.1}}, "states_at_the_fermi_level_per_eV_per_atom": 0.39, "mean_states_per_eV_per_atom_in_ranges_from_the_fermi_level": {"−1.5 to 0 eV": 0.15, "−0.3 to 0 eV": 0.31, "0 to 0.3 eV": 0.43, "0 to 1.5 eV": 0.86}, "shares_at_the_fermi_level_percent": {"Ba 5d": 71, "Bi 6p": 6, "P 3p": 1, "Bi 6s": 1, "S 3p": 1, "the rest": 20}, "states_at_the_fermi_level_per_eV_per_atom_of_its_element": {"Ba 5d": 0.47, "Bi 6s": 0.016, "Bi 6p": 0.12, "P 3p": 0.057, "S 3p": 0.028}}, "structure": {"cell": {"a": 7.89, "b": 9.077, "c": 14.119, "beta": 123.77}, "sites": [["Ba", "4e", 0.1304, 0.0417, 0.2497], ["Ba", "4e", 0.2351, 0.6941, 0.0585], ["Ba", "4e", 0.3829, 0.1884, 0.0606], ["Bi", "4e", 0.2939, 0.0952, 0.7481], ["P", "2a", 0, 0, 0], ["S", "2d", 0.5, 0, 0.5]], "relaxed_in": "r²SCAN+rVV10", "starting_structure": "a calculated one from the Alexandria database"}, "ground_state": {"method": "r²SCAN+rVV10", "program": "our DFT code", "energy_above_hull_meV_per_atom": 61, "magnetic_order": "ferromagnetic", "kind_of_order_is_decided_in_this_method": false}, "notes_on_the_results": {"notes": ["Within 1.5 eV of the Fermi level the density of states, per eV and atom and averaged over about 0.1 eV, is highest (1.34) at +0.55 eV. It stays above half of that from +0.33 to +1.23 eV. Unaveraged, it is under 0.002, as in a gap or a very light band, from about −1.38 to −0.63 eV.", "The remaining notes are on the crystal's structure and ground state.", "DFT often gives a metal weak moments that the real one lacks, so this one's may not be real."]}, "run_times": {"this_property": ["Our DFT code, r²SCAN+rVV10 single point with density of states, 2 runs (20 atoms, 60 k-points, 432-point k-mesh for the density of states, spin-polarised): 16 to 28 min each on 16 vCPUs.", "Of these, the runs added for the analysis of the shells (methods run: r²SCAN+rVV10) used 4.1 vCPU-hours.", "Of these, the runs added for the analysis of the Fermi level (methods run: r²SCAN+rVV10) used 7.4 vCPU-hours.", "A calculation may also rest on runs that weren't added for it."]}}